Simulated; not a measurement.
{"formula": "BaNd2ZnO5", "space_group": "I4/mcm", "property": "the electronic and static permittivities, Born charges and optical vibrations at Γ", "method": {"name": "the dielectric response, starting from the crystal as relaxed in revPBE", "program": "our DFT code", "run_in": "revPBE", "as_run": ["Our DFT code calculated the response to a field and the vibrations at Γ by perturbation theory in revPBE, for the relaxed crystal. The k-mesh may be coarse for the vibrations. It wasn't refined further, since a small error in their forces would change the static permittivity by under 4%."], "by_quantity": ["birefringence: revPBE, of the electrons alone, at long wavelengths; in size", "refractive index: revPBE, of the electrons alone, at long wavelengths"], "in_general": "Perturbation theory gives the electronic permittivity and, except in most magnets, the Born charges. Where it can't take the ground state's functional, another stands in. Harmonic vibrations give the ions' part. Against measurements, r²SCAN's electronic permittivity was typically 5% off (HSE06's 2%), at worst 31% high or 66% low, and the top frequency 3%. Across 120 crystals, r²SCAN's static permittivity was typically 4% off below 20, and 21% above. Our DFT code gives the electrons' response and force constants. A repeat uses VASP. Our own scripts take slopes where runs give only forces or Berry phases, impose symmetry and sum rules, find the modes, and apply Gonze and Lee's formulas.", "caveats": ["Our PAW files hold the 4f electrons of Nd in the core, as those of a trivalent ion, so its 4f moments and levels are left out unless a method treats that shell by name."]}, "notes": ["Our DFT code calculated the response to a field and the vibrations at Γ by perturbation theory in revPBE, for the relaxed crystal. The k-mesh may be coarse for the vibrations. It wasn't refined further, since a small error in their forces would change the static permittivity by under 4%."], "values": {"electronic_permittivity": 4.77, "static_permittivity": 36.8, "refractive_index": 2.184, "birefringence": 0.018, "lowest_optical_vibration_at_Γ_in_cm⁻¹": 61, "highest_vibration_at_Γ_without_the_longitudinal_shift_in_cm⁻¹": 606, "highest_vibration_at_Γ_with_the_longitudinal_shift_in_cm⁻¹": 614}, "structure": {"cell": {"a": 6.868, "c": 11.762}, "sites": [["Ba", "4a", 0, 0, 0.25], ["Nd", "8h", 0.1749, 0.6749, 0], ["Zn", "4b", 0, 0.5, 0.25], ["O", "4c", 0, 0, 0], ["O", "16l", 0.1445, 0.6445, 0.3693]], "relaxed_in": "revPBE", "starting_structure": "a measured one from the Crystallography Open Database"}, "notes_on_the_results": {"notes": ["Electronic permittivity ε∞, with the ions held: 4.79 in the plane of a and b and 4.72 along c, with a mean of 4.77. Well below the gap and above the vibrations, the mean gives a refractive index of 2.184, and the birefringence is 0.018, with the lower index for a field along c.", "Born charges in e, as means over directions: Ba +2.75 (principal values +2.56, +2.56 and +3.13), Nd +3.99 (principal values +3.50, +4.00 and +4.48), Zn +2.04 (principal values +1.71, +1.71 and +2.72), O1 −2.66 (principal values −3.00, −3.00 and −2.00), O2 −2.53 (principal values −3.12, −2.26 and −2.21).", "Static permittivity, with the ions free and the cell held: 38.2 in the plane of a and b and 34.1 along c, with a mean of 36.8. Of the 32.1 that the ions add to the mean, 8.70 comes from the vibration at 150 cm⁻¹ (kinetic energy 50% O and 49% Nd), 8.24 from that at 126 cm⁻¹ (50% Nd, 27% Zn and 22% O) and 5.64 from that at 85 cm⁻¹ (69% Ba and 17% O). The polar vibrations' mean frequency, weighted by what each adds and taken over inverse squares, is 124 cm⁻¹.", "Optical vibrations at Γ, without the longitudinal shift, run from 61 to 606 cm⁻¹, and number 51. The lowest one's kinetic energy is 80% Ba and 16% Nd, and the highest one's 100% O. With the field that a long polar wave brings, the highest frequency in any direction is 614 cm⁻¹, and that vibration's kinetic energy is 88% O."]}, "run_times": {"this_calculation": ["Our DFT code, revPBE DFPT Γ-point phonons, permittivity and Born charges with their ground state (18 atoms, 32 k-points, 64-point k-mesh for the field's response in a reduced basis): 2.0 min on 16 vCPUs (AMD EPYC)."]}}